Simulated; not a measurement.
{"formula": "LaNb2Fe9", "space_group": "R-3m", "property": "Bader charges", "method": {"name": "r²SCAN, with Bader's analysis of the density", "program": "our DFT code", "known_error": "In our tests on over 100 crystals, our DFT code's and VASP's mean charges of an element differed by 0.01 e in the median, and by about 0.3 e at most, in perchlorates, where our DFT code's match a calculation with all the electrons."}, "notes": ["Sites are numbered by element in the order of the structure's list, and are given only where an element's atoms differ by 0.05 e or more.", "A Bader charge is not an oxidation state: in a salt it's usually smaller, and in an alloy it also counts how the atoms share the space.", "Our own script averages the atoms' charges, and gives any maximum of the density on a bond between two like atoms of a non-metal or metalloid to those atoms.", "Electrons between the atoms, as in an electride, count as an atom's unless the density has a maximum there.", "The remaining notes are on the crystal's structure and ground state.", "r²SCAN puts the magnetic metals Cr, Fe and Co too low in energy beside many of their compounds, so one that has been made can seem unstable, most of all where that element is among its competing phases.", "r²SCAN can give a metal moments that are too large, or that the real one lacks, and can choose the wrong order."], "values": {"mean_charges_e": {"La": 1.26, "Nb": 0.88, "Fe": -0.34}, "charges_of_unlike_sites_e": {"Fe1": -0.42, "Fe2": -0.22, "Fe3": -0.36}, "mean_basin_volumes_Å3": {"La": 19.1, "Nb": 15.8, "Fe": 13.6}}, "structure": {"cell": {"a": 5.002, "c": 24.008}, "sites": [["La", "3a", 0, 0, 0], ["Nb", "6c", 0, 0, 0.145], ["Fe", "3b", 0, 0, 0.5], ["Fe", "6c", 0, 0, 0.333], ["Fe", "18h", 0.1656, 0.8344, 0.2462]], "relaxed_in": "r²SCAN", "starting_structure": "a guess, made by putting other elements into a known structure and scaling its cell"}, "ground_state": {"method": "r²SCAN", "program": "our DFT code", "energy_above_hull_meV_per_atom": 85, "magnetic_order": "ferrimagnetic"}, "run_times": {"this_property": ["Our DFT code, r²SCAN single point with Bader charges (12 atoms, 512 k-points, spin-polarised): 49 s on 16 vCPUs (AMD EPYC)."]}}